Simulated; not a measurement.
{"formula": "ZnMn2O4", "space_group": "I4_1/amd", "property": "relaxed structure and ground state", "method": {"name": "r²SCAN", "program": "dft", "in_general": "The crystal is relaxed with density functional theory in a plane-wave PAW code, using r²SCAN, a meta-GGA functional, with spin. DFT starts from a learned potential's guess (PET-MAD or PET-OMat) where that lies near the starting structure, and from the starting structure too where the guess goes far. A few collinear magnetic orders are tried wherever a moment survives, and the relaxation keeps the starting symmetry unless such an order lowers it. All this is at 0 K, for perfectly ordered crystals, without zero-point energy, spin–orbit coupling, a Hubbard U or long-range dispersion forces."}, "values": {"volume_Å3_per_atom": 10.75, "density_g_per_cm3": 5.28, "formation_energy_eV_per_atom": -1.992, "cohesive_energy_eV_per_atom": 4.75, "band_gap_eV": 1.25, "least_direct_gap_eV": 1.32, "magnetic_order": "antiferromagnetic", "net_spin_moment_μB_per_formula_unit": 0.0, "largest_atomic_spin_moment_μB": 3.23}, "structure": {"origin_choice": 2, "cell": {"a": 5.699, "c": 9.264}, "sites": [["Zn", "4a", 0, 0.75, 0.125], ["Mn", "8d", 0, 0, 0.5], ["O", "16h", 0, 0.0243, 0.2544]], "relaxed_in": "r²SCAN", "starting_structure": "a measured one from the Crystallography Open Database", "before_relaxation": {"space_group": "I4_1/amd", "origin_choice": 2, "cell": {"a": 5.722, "c": 9.236}, "sites": [["Zn", "4a", 0, 0.75, 0.125], ["Mn", "8d", 0, 0, 0.5], ["O", "16h", 0, 0.023, 0.261]]}}, "measured": ["Measured at an unlisted temperature: a = 5.722 Å and c = 9.236 Å (Annales de Chimie, page 301, 1972; COD 9012842). The relaxed volume is 0.5% smaller. In the measured cell, the relaxed fractional coordinates put every atom within 0.07 Å of its measured place."], "notes_on_the_results": {"notes": ["Relaxed ZnMn₂O₄: space group I4_1/amd, 14 atoms in the primitive cell, 10.75 Å³ per atom, 5.28 g/cm³", "Neighbours: Zn has 4 O at 1.97 Å [ZnO₄ tetrahedron, angles 105 to 112°]. Mn has 6 O (4 at 1.92 and 2 at 2.28 Å) [MnO₆ octahedron, uneven bonds, angles 84 to 96°]. O has 3 Mn (2 at 1.92 and 1 at 2.28 Å) and 1 Zn at 1.97 Å. The shortest Mn–Mn distance is 2.85 Å, Zn–Mn 3.39 Å and Zn–Zn 3.67 Å.", "Formation energy: −1.992 eV per atom, from hcp Zn (space group P6_3/mmc), antiferromagnetic δ-Mn (space group Im-3m, lower in r²SCAN than its usual form) and O₂ molecules.", "Magnetism: antiferromagnetic, with no net moment. Spins are opposed in all of the Mn–Mn pairs at 2.85 Å and in half at 3.07 Å. The spins form alternating (110) layers, 2.0 Å apart. The moments within atomic spheres, whose radii are about 0.4 of each atom's shortest bond and so grow with it, are Mn ±3.23, O ±0.05 μB.", "This is the lowest state found from eight collinear starts. On the structure relaxed from parallel spins, rougher runs with fewer k-points give the states these energies in meV per Mn, by the share of Mn–Mn pairs that are opposed: this order (all at 2.85 Å, half at 3.08 Å and all at 5.45 Å), −67; all at 2.85 Å, half at 3.08 Å and none at 5.45 Å, −64; half at 2.85 Å, 3/4 at 3.08 Å and half at 5.45 Å, −45; half at 2.85 Å, half at 3.08 Å and half at 5.45 Å, −38; parallel, 0. With each relaxed and with the full k-points, this state lies 68 meV per Mn below parallel spins. The list leaves out further states, from −35 up.", "This order strains the crystal by up to 0.5%, which is averaged out in the structure above.", "Band gap (r²SCAN): 1.25 eV, indirect, from a point near k = (0.35, 0.35, 0.45) to a point near k = (0.5, 0.5, 0.5). At their nearest, the two edges' k-points lie 0.24 Å⁻¹ apart. The least direct gap is 1.32 eV, at a point near k = (0.5, 0.5, 0.5). Here k is in the reciprocal axes of the conventional cell."]}, "run_times": {"this_calculation": ["r²SCAN single point, 11 runs (spin-polarised): from 10 s (14 atoms, 75 k-points, light settings) to 24 s (28 atoms, 36 k-points, light settings) on 4 vCPUs, summing to 3.0 min.", "r²SCAN single point, 3 runs (spin-polarised): from 8 s (28 atoms, 54 k-points, light settings) to 11 s (14 atoms, 245 k-points) on 16 vCPUs, summing to 28 s.", "r²SCAN relaxation, 2 runs (14 atoms, spin-polarised, 6 steps): 6 s (5×5×5 k-mesh) and 7 s (75 k-points) on 16 vCPUs.", "r²SCAN single point with band energies, 2 runs (14 atoms, 245 k-points, spin-polarised): 15 s (bands at 131 k-points) and 20 s (bands at 47 k-points) on 16 vCPUs.", "Together these used 32 vCPU-minutes."]}}